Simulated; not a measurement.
{"material": "amorphous La₂O₃", "defect": "Mn in place of La", "method": "These results are calculated by density functional theory, in the hybrid HSE06 unless a key names another functional. The film is modelled by 6 periodic cells, with no surface, which were chosen from 9 for a low energy and a wide gap. First the learned potential PET-MAD-S 1.6 quenched them from the melt at about 400 K/ps, with springs to keep hot anions from pairing. r²SCAN then aged each by keeping whichever of over 100 local disturbances lowered it, and r²SCAN+rVV10 relaxed it to zero stress. Plain r²SCAN then relaxed its atoms once more. Each site is a random La atom of a cell. The film only relaxes about the defect, and isn't melted or annealed with it, so an impurity that was there during growth may be bonded otherwise. Our plane-wave PAW DFT code relaxed each charge at fixed volume and spin, first in r²SCAN (500 eV) from distorted starts and from the neighbouring charges' structures, and then in HSE06 (450 eV) from the best of those, at Γ. Spin–orbit coupling and zero-point motion are left out. Charged cells have Kumagai and Oba's correction, and vertical levels that of Gake et al., both in our own code, with the film's dielectric constants from perturbation theory in r²SCAN, at Γ in one to three of its cells.", "known_error": "In our tests, mostly on vacancies, H and main-group guests in oxides and nitrides, a site's thermodynamic level in HSE06 moved by 0.05 eV in VASP at the same structures (root mean square), by 0.2 in a cell four times as large, and by 0.2 with 60% more starts, which moved a mean of six sites by 0.1. Most hardly moved, and a few by 1 eV or more. Those starts moved HSE06's vertical levels by 0.4 eV, and formation energies in both HSE06 and r²SCAN by 0.2, apart from two sites in Si₃N₄. Where we compared them, HSE06's gaps of such cells lay from about 1.5 eV under measured ones (SiO₂ and AlN) to about 1 over (Nb₂O₅), so whether a level near an edge is in a real film's gap isn't settled.", "check_against_measurements": "In HSE06, eleven vertical levels in amorphous oxides were 0.9 eV from measured absorption, photoemission and detrapping energies (root mean square), which misses our bar of 0.6, though an absorption also has the attraction that these leave out. The error in a change was 1.2 eV, against 2.1 for predicting none. HSE06's thermodynamic levels in two silicate glasses failed against redox potentials in melts: under 80% of pairs were in order, and changes were worse than predicting none. A melt compensates each charge and these cells don't, and the errors follow the defect's charge, by about 1 eV for each unit.", "definitions": "A level is the Fermi level at which two relaxed charges are equal in energy, whatever barrier lies between them. A vertical level keeps the atoms of its first charge, and has no attraction between electron and hole. Each method's edges are its own highest filled and lowest empty levels of the same cell with nothing added. They can be tail states, and they and the film's own traps can lie on the miscoordinated atoms that a fast quench leaves. U is the level at which a charge gains an electron less that at which it loses one. It is given only at sites where every carrier is on or beside the defect, and the spin on the Mn changes in both steps with no bond between anions made or broken, so its mean needn't be the difference of the mean levels. A carrier counts as spread if under about half of it lies in a sphere of 15 atoms' volume. So small a cell can't hold a shallow, hydrogen-like state. A state with no unpaired electron is spin-restricted. Each method has its own state of each charge, which is the lowest that it found, except that one with a spread carrier has to be 0.7 eV lower to count, and one with a carrier trapped elsewhere 0.5 eV. Charges that weren't tried can be lower, as the film itself can trap further carriers. A bond is any contact within 0.45 Å of the covalent radii's sum that no third atom bridges at over 80°. Formation energies have the Fermi level at the method's own valence edge, and exchange atoms with δ-Mn and double hcp La. They leave out what the glass itself gained, where undoing the defect shows a gain. If the Mn held all the change, its formal valence would be the charge plus 3. An atom's spin or share is that in its Voronoi cell.", "charges_tried": ["+2", "+1", "0", "−1"], "site": "6 of 6", "place_angstrom": [3.19, 6.36, 9.71], "bonds_of_the_La_that_was_there_in_r2scan": "O at 2.40, O at 2.41, O at 2.44, O at 2.44, O at 2.45, O at 2.49 Å", "the_host_cells_atoms_by_number_of_bonds_in_r2scan": {"La": {"5": 3, "6": 23, "7": 14, "8": 2}, "O": {"3": 3, "4": 44, "5": 16}}, "structure_before_relaxing_made_from_the_r2scan_host": {"lattice_angstrom": [[11.763, 0.133, 0.508], [0.148, 12.619, -0.641], [0.507, -0.644, 12.442]], "positions_angstrom": {"La1": [4.9, 6.65, 0.11], "La2": [3.25, 6.05, 3.95], "La3": [11.26, 0.66, 9.32], "La4": [10.27, 8.8, 2.62], "La5": [2.39, 3.33, 6.77], "La6": [8.41, 4.09, 10.87], "La7": [2.24, -0.14, 11.68], "La8": [8.56, 5.63, 2.0], "La9": [11.44, 1.19, 5.77], "La10": [11.15, 10.33, 11.17], "La11": [7.39, 9.09, 0.15], "La12": [10.57, 4.49, 8.13], "La13": [5.77, 4.69, 7.75], "La14": [5.37, 11.52, 13.13], "La15": [9.02, 0.75, 11.76], "La16": [5.88, 3.0, 1.33], "La17": [10.83, 2.67, 1.48], "La18": [8.22, 11.24, 5.18], "La19": [4.63, 0.29, 8.05], "La20": [3.09, 0.0, 4.68], "La21": [10.42, 10.08, 7.62], "La22": [5.29, 2.91, 4.64], "La23": [7.67, 7.21, 9.2], "La24": [2.41, 2.78, 2.23], "La25": [2.46, 9.59, 0.31], "La26": [1.73, 9.49, 4.25], "La27": [8.2, 12.56, 1.99], "La28": [4.46, 2.84, 10.71], "La29": [0.79, 7.15, 7.1], "La30": [11.17, 6.83, 11.3], "La31": [8.42, 7.64, 5.76], "La32": [1.03, 3.37, 10.28], "La33": [7.15, 10.84, 9.11], "La34": [8.69, 2.94, 4.54], "La35": [11.38, 5.59, 4.7], "La36": [5.13, 8.79, 6.54], "La37": [1.31, 6.09, 0.81], "La38": [11.7, 11.97, 2.15], "La39": [7.97, 1.79, 7.76], "La40": [2.54, 10.24, 7.99], "La41": [5.28, 9.07, 2.79], "O42": [1.47, 4.91, 2.9], "O43": [10.33, 1.34, 3.71], "O44": [7.55, 0.8, 4.77], "O45": [3.27, 7.17, 1.8], "O46": [4.41, 1.22, 3.04], "O47": [1.11, 7.24, 4.57], "O48": [9.79, 9.48, 5.41], "O49": [9.73, 9.42, 0.28], "O50": [0.74, 4.85, 6.16], "O51": [6.69, 0.79, 0.65], "O52": [1.86, 7.25, 11.5], "O53": [3.02, 7.94, 7.86], "O54": [6.02, 2.31, 9.01], "O55": [9.95, 2.95, 6.5], "O56": [3.56, 10.74, 2.41], "O57": [0.97, 1.09, 1.41], "O58": [6.95, 3.37, 6.25], "O59": [11.13, 8.57, 9.47], "O60": [6.77, 7.31, 1.73], "O61": [8.06, 9.31, 7.71], "O62": [3.36, 11.28, 6.01], "O63": [6.32, 3.8, 12.03], "O64": [1.75, 2.03, 4.67], "O65": [10.68, 6.77, 1.2], "O66": [4.11, 1.57, 6.24], "O67": [8.5, 3.43, 0.53], "O68": [10.13, 4.22, 3.13], "O69": [8.18, 4.81, 8.68], "O70": [12.67, 11.51, 9.62], "O71": [6.72, 9.39, 4.86], "O72": [3.74, 2.07, 0.28], "O73": [3.93, 10.87, 11.56], "O74": [0.88, 9.51, 6.49], "O75": [3.46, 4.86, 11.63], "O76": [0.66, 9.4, 2.09], "O77": [10.22, 12.44, 6.68], "O78": [3.91, 8.33, 4.59], "O79": [7.13, 3.88, 3.13], "O80": [4.99, 10.53, 8.24], "O81": [4.28, 4.15, 2.76], "O82": [9.38, 6.87, 3.82], "O83": [7.45, 9.13, 10.51], "O84": [1.0, 11.84, 3.81], "O85": [10.2, 6.61, 6.96], "O86": [9.74, 0.25, 0.97], "O87": [6.65, 10.83, 1.75], "O88": [8.63, 6.46, 11.32], "O89": [9.62, 11.54, 9.63], "O90": [4.85, 8.98, 0.29], "O91": [0.86, 3.81, 0.19], "O92": [3.5, 4.12, 8.79], "O93": [6.42, 6.92, 7.04], "O94": [0.72, 11.12, -0.45], "O95": [9.54, 11.03, 2.99], "O96": [9.22, 2.01, 9.71], "O97": [11.63, 1.48, 11.48], "O98": [3.16, 1.04, 9.76], "O99": [0.98, 5.73, 9.03], "O100": [10.74, 4.51, 10.67], "O101": [6.94, -0.33, 7.74], "O102": [5.66, 6.17, 9.94], "O103": [4.16, 4.63, 5.79], "O104": [12.28, 2.61, 8.56], "Mn105": [3.19, 6.36, 9.71]}}, "gap_in_hse06_ev": 4.62, "gap_in_r2scan_ev": 3.64, "levels": [{"charges": "+2/+1", "above_valence_edge_in_hse06_ev": 0.28, "below_conduction_edge_in_hse06_ev": 4.35, "above_valence_edge_in_r2scan_ev": -0.22, "notes_on_hse06": ["Here the spin changes on the atoms beside the Mn, and hardly on the Mn itself."]}, {"charges": "+1/0", "above_valence_edge_in_hse06_ev": 1.92, "below_conduction_edge_in_hse06_ev": 2.71, "above_valence_edge_in_r2scan_ev": 1.73}, {"charges": "0/−1", "above_valence_edge_in_hse06_ev": 2.92, "below_conduction_edge_in_hse06_ev": 1.71, "above_valence_edge_in_r2scan_ev": 2.56}], "vertical_levels": [{"from_charge": "+2", "to_charge": "+1", "above_valence_edge_in_hse06_ev": 1.89, "below_conduction_edge_in_hse06_ev": 2.73}, {"from_charge": "+1", "to_charge": "0", "above_valence_edge_in_hse06_ev": 3.92, "below_conduction_edge_in_hse06_ev": 0.7}, {"from_charge": "0", "to_charge": "+1", "above_valence_edge_in_hse06_ev": 0.19, "below_conduction_edge_in_hse06_ev": 4.44}, {"from_charge": "0", "to_charge": "−1", "above_valence_edge_in_hse06_ev": 4.67, "below_conduction_edge_in_hse06_ev": -0.05, "notes_on_hse06": ["Here it lies within the conduction band."]}, {"from_charge": "−1", "to_charge": "0", "above_valence_edge_in_hse06_ev": 1.24, "below_conduction_edge_in_hse06_ev": 3.39}], "u_by_charge_in_hse06_ev": {"0": 1.0}, "states_in_hse06": [{"charge": "+2", "unpaired_electrons": 4, "carriers": "on or beside the defect", "lowest_of_the_charges_tried_at_fermi_levels": "below 0.28 eV", "formation_energy_in_r2scan_ev": 1.98, "correction_included_in_hse06_ev": 0.05, "bonds_of_the_added_Mn": "O at 1.85, O at 1.88, O at 1.91, O at 1.91, O at 1.95, O at 2.02 Å", "atoms_with_most_spin": [{"atom": "Mn105", "spin": 2.86}, {"atom": "O99", "spin": 0.64, "from_the_added_atom_angstrom": 2.0, "bonds": "Mn at 2.02, La at 2.53, La at 2.68, La at 2.71 Å"}, {"atom": "O75", "spin": 0.34, "from_the_added_atom_angstrom": 1.9, "bonds": "Mn at 1.91, La at 2.42, La at 2.44, La at 2.48 Å"}], "other_minima": [{"uncorrected_energy_over_this_in_hse06_ev": -0.37, "unpaired_electrons": 4, "carriers": "some trapped elsewhere in the film"}, {"uncorrected_energy_over_this_in_hse06_ev": 0.01, "unpaired_electrons": 2}], "unpaired_electrons_tried_in_either_method": [0, 2, 4], "starts": {"HSE06": 3, "r²SCAN": 18}, "largest_force_ev_per_angstrom": 0.017, "relaxed_positions_of_atoms_that_moved_over_0.15_angstrom": {"La1": [4.6, 6.78, -0.2], "La2": [3.31, 6.17, 3.71], "La3": [11.82, -0.09, 9.19], "La4": [10.11, 8.79, 2.74], "La5": [2.27, 3.29, 6.64], "La7": [2.32, -0.01, 11.76], "La8": [8.69, 5.65, 2.18], "La9": [11.39, 1.23, 5.96], "La10": [11.4, 10.27, 11.33], "La12": [9.99, 4.77, 7.94], "La13": [5.44, 4.95, 7.58], "La14": [5.45, 11.69, 13.06], "La15": [9.21, 0.68, 11.63], "La17": [10.81, 2.55, 1.58], "La18": [8.46, 11.37, 5.39], "La19": [4.35, 0.21, 8.0], "La21": [10.36, 9.5, 7.76], "La23": [7.48, 7.33, 9.05], "La25": [2.57, 9.46, 0.79], "La26": [1.67, 9.5, 4.52], "La29": [1.17, 7.06, 7.29], "La30": [10.84, 6.74, 11.31], "La31": [8.19, 7.73, 5.6], "La32": [0.83, 3.07, 10.02], "La35": [11.56, 5.48, 4.73], "La36": [5.01, 9.21, 6.43], "La37": [1.09, 5.85, 0.63], "La38": [11.77, 11.93, 2.32], "La39": [7.57, 1.96, 7.81], "La40": [3.27, 9.48, 9.72], "La41": [5.6, 9.41, 2.93], "O45": [2.93, 7.07, 1.48], "O47": [1.36, 7.04, 4.84], "O50": [0.41, 4.93, 6.54], "O51": [6.83, 0.91, 0.66], "O52": [3.33, 7.53, 11.12], "O53": [3.11, 7.36, 8.45], "O54": [5.49, 2.44, 8.69], "O55": [9.75, 2.94, 6.57], "O56": [3.73, 10.92, 2.28], "O58": [6.82, 3.58, 6.16], "O59": [11.44, 8.32, 9.69], "O60": [7.72, 7.93, 2.32], "O61": [7.93, 9.49, 7.7], "O62": [3.72, 11.21, 5.74], "O63": [6.17, 3.96, 12.0], "O64": [1.64, 2.23, 4.61], "O66": [3.97, 1.6, 6.18], "O67": [8.61, 3.5, 0.44], "O69": [7.76, 4.86, 8.75], "O70": [13.3, 11.18, 9.96], "O71": [6.75, 9.63, 5.0], "O73": [4.04, 10.83, 11.46], "O74": [0.84, 9.24, 6.62], "O75": [3.22, 4.86, 11.28], "O76": [0.66, 9.35, 2.36], "O77": [10.39, 12.2, 6.69], "O78": [3.95, 8.42, 4.42], "O80": [4.94, 10.51, 8.43], "O82": [9.67, 6.67, 4.09], "O83": [7.22, 9.15, 10.47], "O84": [1.05, 11.87, 3.96], "O85": [9.51, 7.08, 7.55], "O86": [9.92, 0.2, 1.02], "O87": [6.71, 11.02, 1.59], "O88": [8.44, 6.51, 11.31], "O89": [9.99, 11.33, 9.62], "O90": [5.14, 8.74, 0.73], "O91": [0.77, 3.62, -0.05], "O92": [3.14, 4.57, 8.65], "O93": [6.25, 7.14, 7.0], "O94": [0.92, 10.85, -0.2], "O96": [8.37, 1.97, 9.96], "O97": [11.56, 1.21, 11.14], "O98": [2.88, 1.29, 9.81], "O99": [1.39, 5.66, 10.41], "O100": [10.63, 4.56, 10.17], "O101": [6.72, -0.22, 7.83], "O102": [5.12, 6.05, 9.79], "O103": [3.95, 4.68, 5.62], "O104": [12.42, 1.95, 8.21], "Mn105": [3.27, 6.08, 9.82]}}, {"charge": "+1", "unpaired_electrons": 3, "carriers": "on or beside the defect", "lowest_of_the_charges_tried_at_fermi_levels": "above 0.28 eV and below 1.92 eV", "formation_energy_in_r2scan_ev": 1.76, "correction_included_in_hse06_ev": -0.03, "bonds_of_the_added_Mn": "O at 1.89, O at 1.90, O at 1.93, O at 1.93, O at 1.97, O at 1.98 Å", "atoms_with_most_spin": [{"atom": "Mn105", "spin": 2.94}], "unpaired_electrons_tried_in_either_method": [1, 3], "starts": {"HSE06": 1, "r²SCAN": 17}, "largest_force_ev_per_angstrom": 0.029, "relaxed_positions_of_atoms_that_moved_over_0.15_angstrom": {"La1": [4.66, 6.78, -0.26], "La2": [3.32, 6.17, 3.71], "La3": [11.87, -0.06, 9.23], "La4": [10.14, 8.79, 2.72], "La5": [2.25, 3.28, 6.62], "La7": [2.34, -0.05, 11.77], "La8": [8.7, 5.64, 2.17], "La9": [11.39, 1.19, 5.98], "La10": [11.4, 10.26, 11.34], "La12": [9.96, 4.75, 7.92], "La13": [5.39, 4.96, 7.65], "La14": [5.47, 11.67, 13.08], "La15": [9.22, 0.68, 11.64], "La18": [8.45, 11.36, 5.39], "La19": [4.32, 0.21, 8.02], "La21": [10.35, 9.57, 7.76], "La23": [7.47, 7.31, 9.06], "La25": [2.59, 9.45, 0.81], "La26": [1.66, 9.46, 4.56], "La29": [1.09, 7.04, 7.41], "La30": [10.88, 6.72, 11.28], "La31": [8.21, 7.73, 5.61], "La32": [0.86, 3.17, 10.0], "La35": [11.59, 5.52, 4.7], "La36": [5.02, 9.21, 6.42], "La37": [1.18, 5.91, 0.54], "La38": [11.78, 11.94, 2.32], "La39": [7.54, 1.97, 7.83], "La40": [3.28, 9.41, 9.74], "La41": [5.61, 9.36, 2.9], "O42": [1.47, 4.93, 2.71], "O45": [3.01, 7.08, 1.51], "O47": [1.37, 7.03, 4.83], "O50": [0.39, 4.9, 6.51], "O51": [6.84, 0.9, 0.69], "O52": [3.2, 7.47, 11.19], "O53": [3.04, 7.3, 8.49], "O54": [5.46, 2.46, 8.67], "O55": [9.72, 2.86, 6.62], "O56": [3.75, 10.92, 2.3], "O58": [6.83, 3.59, 6.17], "O59": [11.35, 8.38, 9.69], "O60": [7.68, 7.91, 2.28], "O61": [7.93, 9.51, 7.68], "O62": [3.69, 11.19, 5.77], "O63": [6.2, 3.94, 12.04], "O64": [1.64, 2.21, 4.59], "O66": [3.97, 1.58, 6.18], "O67": [8.64, 3.5, 0.46], "O69": [7.75, 4.83, 8.76], "O70": [13.32, 11.15, 9.98], "O71": [6.76, 9.63, 4.98], "O73": [4.06, 10.79, 11.47], "O74": [0.82, 9.21, 6.65], "O75": [3.36, 4.8, 11.37], "O76": [0.66, 9.33, 2.37], "O77": [10.41, 12.14, 6.72], "O78": [3.96, 8.42, 4.43], "O80": [4.93, 10.48, 8.44], "O82": [9.68, 6.7, 4.07], "O83": [7.25, 9.16, 10.45], "O84": [1.06, 11.86, 3.97], "O85": [9.5, 7.05, 7.54], "O86": [9.93, 0.21, 1.03], "O87": [6.73, 11.01, 1.61], "O88": [8.4, 6.5, 11.3], "O89": [10.01, 11.35, 9.64], "O90": [5.13, 8.81, 0.67], "O91": [0.74, 3.68, -0.1], "O92": [3.07, 4.45, 8.75], "O93": [6.25, 7.14, 7.0], "O94": [0.92, 10.86, -0.17], "O96": [8.27, 1.93, 10.0], "O97": [11.56, 1.24, 11.12], "O98": [2.91, 1.22, 9.82], "O99": [1.27, 5.77, 10.19], "O100": [10.59, 4.51, 10.14], "O101": [6.7, -0.23, 7.82], "O102": [5.1, 6.07, 9.79], "O103": [3.95, 4.67, 5.66], "O104": [12.45, 1.92, 8.17], "Mn105": [3.12, 5.99, 9.9]}}, {"charge": "0", "unpaired_electrons": 4, "carriers": "on or beside the defect", "lowest_of_the_charges_tried_at_fermi_levels": "above 1.92 eV and below 2.92 eV", "formation_energy_in_r2scan_ev": 3.49, "bonds_of_the_added_Mn": "O at 1.91, O at 1.92, O at 1.96, O at 1.98, O at 2.12 Å", "atoms_with_most_spin": [{"atom": "Mn105", "spin": 3.72}, {"atom": "O75", "spin": 0.1, "from_the_added_atom_angstrom": 2.1, "bonds": "Mn at 2.12, La at 2.27, La at 2.33, La at 2.34 Å"}], "unpaired_electrons_tried_in_either_method": [0, 2, 4], "starts": {"HSE06": 1, "r²SCAN": 15}, "largest_force_ev_per_angstrom": 0.049, "relaxed_positions_of_atoms_that_moved_over_0.15_angstrom": {"La1": [4.66, 6.7, -0.22], "La2": [3.32, 6.18, 3.7], "La3": [11.84, -0.13, 9.17], "La4": [10.12, 8.77, 2.73], "La5": [2.22, 3.28, 6.61], "La8": [8.72, 5.64, 2.18], "La9": [11.37, 1.19, 5.96], "La10": [11.43, 10.21, 11.31], "La12": [10.0, 4.82, 7.92], "La13": [5.37, 4.9, 7.66], "La14": [5.47, 11.67, 13.08], "La15": [9.24, 0.62, 11.64], "La16": [6.03, 3.05, 1.3], "La17": [10.81, 2.55, 1.6], "La18": [8.4, 11.34, 5.42], "La19": [4.31, 0.22, 8.0], "La21": [10.29, 9.45, 7.78], "La23": [7.41, 7.26, 9.07], "La25": [2.61, 9.42, 0.78], "La26": [1.67, 9.51, 4.51], "La29": [1.29, 7.16, 7.26], "La30": [10.91, 6.67, 11.28], "La31": [8.12, 7.73, 5.58], "La32": [0.91, 3.1, 10.04], "La35": [11.59, 5.5, 4.7], "La36": [4.9, 9.16, 6.48], "La37": [1.18, 5.85, 0.55], "La38": [11.79, 11.91, 2.3], "La39": [7.55, 1.99, 7.86], "La40": [3.29, 9.41, 9.71], "La41": [5.6, 9.37, 2.91], "O42": [1.49, 4.91, 2.74], "O45": [2.99, 7.1, 1.52], "O47": [1.37, 7.07, 4.81], "O48": [9.68, 9.34, 5.42], "O49": [9.81, 9.31, 0.2], "O50": [0.42, 4.96, 6.5], "O51": [6.87, 0.88, 0.71], "O52": [3.18, 7.44, 11.15], "O53": [3.27, 8.0, 7.81], "O54": [5.45, 2.48, 8.62], "O55": [9.75, 2.94, 6.61], "O56": [3.73, 10.92, 2.29], "O58": [6.82, 3.58, 6.17], "O59": [11.5, 8.3, 9.67], "O60": [7.7, 7.89, 2.29], "O61": [7.86, 9.53, 7.65], "O62": [3.65, 11.22, 5.75], "O64": [1.62, 2.22, 4.56], "O66": [3.95, 1.6, 6.16], "O67": [8.67, 3.44, 0.48], "O69": [7.78, 4.76, 8.77], "O70": [13.33, 11.14, 9.95], "O71": [6.75, 9.61, 4.94], "O72": [3.82, 1.94, 0.22], "O73": [4.08, 10.8, 11.47], "O74": [0.68, 9.27, 6.53], "O75": [3.49, 4.55, 11.65], "O76": [0.65, 9.34, 2.35], "O77": [10.33, 12.23, 6.69], "O78": [3.95, 8.42, 4.38], "O80": [4.93, 10.57, 8.45], "O82": [9.67, 6.68, 4.1], "O83": [7.25, 9.13, 10.44], "O85": [9.41, 7.09, 7.59], "O86": [9.95, 0.16, 1.02], "O87": [6.74, 10.99, 1.59], "O88": [8.41, 6.46, 11.3], "O89": [10.01, 11.28, 9.63], "O90": [5.13, 8.77, 0.67], "O91": [0.71, 3.59, -0.05], "O92": [2.98, 4.43, 8.72], "O93": [6.27, 7.07, 7.0], "O94": [0.94, 10.85, -0.2], "O96": [8.14, 1.85, 10.08], "O97": [11.54, 1.18, 11.07], "O98": [2.92, 1.24, 9.87], "O99": [1.27, 5.56, 10.48], "O100": [10.61, 4.47, 10.11], "O101": [6.69, -0.19, 7.82], "O102": [5.05, 6.01, 9.78], "O103": [3.93, 4.68, 5.67], "O104": [12.47, 1.84, 8.12], "Mn105": [3.1, 5.84, 10.02]}}, {"charge": "−1", "unpaired_electrons": 5, "carriers": "on or beside the defect", "lowest_of_the_charges_tried_at_fermi_levels": "above 2.92 eV", "formation_energy_in_r2scan_ev": 6.06, "correction_included_in_hse06_ev": 0.12, "bonds_of_the_added_Mn": "O at 2.04, O at 2.09, O at 2.09, O at 2.10, O at 2.49 Å", "atoms_with_most_spin": [{"atom": "Mn105", "spin": 4.57}], "other_minima": [{"uncorrected_energy_over_this_in_hse06_ev": 0.19, "unpaired_electrons": 5}], "unpaired_electrons_tried_in_either_method": [1, 3, 5], "starts": {"HSE06": 2, "r²SCAN": 19}, "largest_force_ev_per_angstrom": 0.035, "relaxed_positions_of_atoms_that_moved_over_0.15_angstrom": {"La1": [4.67, 6.76, -0.31], "La2": [3.3, 6.2, 3.67], "La3": [11.83, -0.12, 9.18], "La4": [10.11, 8.77, 2.76], "La5": [2.22, 3.3, 6.63], "La8": [8.69, 5.65, 2.17], "La9": [11.37, 1.22, 5.95], "La10": [11.42, 10.21, 11.31], "La12": [10.01, 4.84, 7.9], "La13": [5.37, 4.94, 7.68], "La14": [5.45, 11.68, 13.08], "La15": [9.23, 0.63, 11.65], "La17": [10.8, 2.55, 1.6], "La18": [8.4, 11.35, 5.43], "La19": [4.32, 0.23, 8.0], "La21": [10.29, 9.43, 7.78], "La22": [5.2, 3.05, 4.63], "La23": [7.4, 7.28, 9.1], "La25": [2.59, 9.43, 0.78], "La26": [1.67, 9.54, 4.5], "La29": [1.29, 7.17, 7.22], "La30": [10.85, 6.66, 11.31], "La31": [8.12, 7.74, 5.58], "La32": [0.84, 3.13, 10.04], "La33": [7.17, 11.01, 9.09], "La35": [11.57, 5.5, 4.69], "La36": [4.91, 9.16, 6.48], "La37": [1.17, 5.84, 0.54], "La38": [11.77, 11.91, 2.3], "La39": [7.56, 2.02, 7.84], "La40": [3.29, 9.43, 9.7], "La41": [5.58, 9.39, 2.92], "O45": [2.96, 7.12, 1.51], "O47": [1.34, 7.09, 4.79], "O48": [9.7, 9.35, 5.4], "O50": [0.44, 4.98, 6.48], "O51": [6.86, 0.89, 0.72], "O52": [3.2, 7.6, 11.16], "O53": [3.28, 7.96, 7.81], "O54": [5.47, 2.5, 8.66], "O55": [9.76, 2.97, 6.57], "O56": [3.73, 10.95, 2.3], "O58": [6.81, 3.6, 6.16], "O59": [11.5, 8.28, 9.67], "O60": [7.7, 7.91, 2.32], "O61": [7.89, 9.6, 7.61], "O62": [3.64, 11.23, 5.76], "O64": [1.63, 2.2, 4.54], "O66": [3.96, 1.61, 6.17], "O67": [8.67, 3.46, 0.46], "O69": [7.82, 4.67, 8.7], "O70": [13.29, 11.14, 9.96], "O71": [6.74, 9.63, 4.95], "O73": [4.07, 10.83, 11.47], "O74": [0.7, 9.3, 6.54], "O75": [3.49, 4.64, 11.58], "O76": [0.63, 9.37, 2.36], "O77": [10.33, 12.26, 6.69], "O78": [3.94, 8.43, 4.38], "O80": [4.96, 10.57, 8.44], "O82": [9.64, 6.66, 4.11], "O84": [1.03, 11.87, 3.96], "O85": [9.44, 7.11, 7.56], "O86": [9.93, 0.16, 1.03], "O87": [6.73, 11.01, 1.6], "O88": [8.37, 6.45, 11.35], "O89": [10.02, 11.29, 9.63], "O90": [5.14, 8.79, 0.68], "O91": [0.77, 3.54, -0.02], "O92": [2.95, 4.34, 8.65], "O93": [6.28, 7.1, 6.98], "O94": [0.92, 10.88, -0.2], "O96": [8.15, 1.82, 10.06], "O97": [11.53, 1.18, 11.09], "O98": [2.93, 1.18, 9.84], "O99": [1.05, 5.44, 10.67], "O100": [10.54, 4.44, 10.09], "O101": [6.7, -0.17, 7.81], "O102": [5.44, 6.12, 9.77], "O103": [3.92, 4.71, 5.66], "O104": [12.44, 1.86, 8.12], "Mn105": [2.97, 5.9, 9.98]}}]}